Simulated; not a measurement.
{"formula": "Cu2HgSnS4", "space_group": "I-42m", "property": "point defect", "of": {"defect": "Al on Sn's site"}, "method": {"name": "r²SCAN supercell at one k-point, searched from several starting structures in PBEsol, corrected for its size, and set against HSE06's band edges", "program": "VASP 6.6.1, with our DFT code for the band edges and the permittivity, and pydefect 0.10.1 for the correction", "known_error": "Twenty-four acceptors' levels were 0.26 eV from measured ones on average, and mostly too deep; formation energies were 0.5 eV off for Schottky and Frenkel pairs, nearly all in halides, and a like calculation of neutral oxygen vacancies was 0.8 eV off; those tests had no host whose gap r²SCAN closes."}, "notes": ["The remaining notes are on the crystal's structure and ground state.", "r²SCAN puts Cu's and Ag's filled d levels too high, so such a compound's gap is typically 0.6 to 1.1 eV too narrow, and can close."], "caution": "Some of these results are doubtful; see the notes after them.", "structure": {"cell": {"a": 5.587, "c": 10.934}, "sites": [["Cu", "4d", 0, 0.5, 0.25], ["Hg", "2a", 0, 0, 0], ["Sn", "2b", 0, 0, 0.5], ["S", "8i", 0.2399, 0.2399, 0.3588]], "relaxed_in": "r²SCAN", "starting_structure": "a calculated one from the Materials Project"}, "values": {"host_band_gap_eV": 0.69, "stable_charges": [0, -1], "transition_levels": [{"charges": "0/-1", "above_valence_band_eV": 0.03, "below_conduction_band_eV": 0.66, "kind": "shallow acceptor"}], "formation_energy_with_fermi_level_at_valence_band_top_eV": {"0": 0.79, "-1": 0.82}, "formation_energy_with_fermi_level_in_mid_gap_eV": 0.48, "growth_for_these_energies": {"favours_the_defect": "most", "chemical_potentials_from_elements_at_0_K_eV": {"Al": -2.6, "Sn": -0.51}, "in_equilibrium_with": ["the phases into which the crystal would decompose, in its place", "elemental Hg", "solid HgS from the Materials Project", "solid Cu₃SnS₄ from Alexandria", "solid CuAlSnS₄ from the Materials Project"]}}, "ground_state": {"method": "r²SCAN", "program": "our DFT code", "energy_above_hull_meV_per_atom": 6, "magnetic_order": "none"}, "notes_on_the_results": {"notes": ["Charges from +1 to −1 were calculated, in a supercell of 48 atoms whose images lie 10.4 Å apart. There, at one mean-value k-point, away from Γ, VASP relaxed six defect structures with PBEsol, and then, with r²SCAN, the best at each charge that the defect held. A relaxation stops, often at its first step in the second functional, once it is predicted to gain under 4 meV more in the first or 8 meV in the second, and that gain is counted. One that runs out of steps may have up to 50 meV left. The size correction (after Kumagai and Oba) uses a static permittivity of 18.3 to 18.4 by axis, from our DFT code's perturbation theory with r²SCAN. That functional gives this crystal next to no gap, so the permittivity is a rough one, from a coarse k-mesh that avoids the points of high symmetry.", "Aligned by the mean electrostatic potential, HSE06's valence-band top lies 0.58 eV below r²SCAN's, and its conduction-band bottom 0.11 eV above r²SCAN's, whose gap is 0.00 eV with the supercell's settings. Since its bands meet or nearly do, r²SCAN's edges needn't be the same states as HSE06's, so whatever rests on them is rough. Spin–orbit coupling is left out, and may narrow that gap by up to a few tenths of an eV. Unless it is said below, a deep level stays put while those edges move, so its depth changes by that edge's shift.", "The level (0/−1) is shallow: no deeper state of its hole was found by a search that began in PBEsol, and a hydrogen-like model with a calculated band mass of 0.85 free-electron masses binds it by roughly 0.034 eV.", "At a charge of −1, it has 4 S at 2.28 Å, where Sn had 4 S at 2.44 Å.", "These energies put the crystal 6 meV per atom above its competing phases of other formulas, which is within the functional's error, so it is taken as level with them, which narrows the chemical potentials' range or fixes them.", "With so narrow a gap in r²SCAN the bands are far from parabolic, so the band mass is rough, and so is a shallow level's depth. Only the nearest neighbours are listed, so longer bonds may be left out."]}, "run_times": {"this_property": ["Our DFT code, r²SCAN single point (8 atoms, 75 k-points): 6 s on 4 vCPUs (AMD EPYC).", "Our DFT code, HSE06 single point with band energies, 2 runs (8 atoms, 5×5×5 k-mesh): 45 s (bands at 1 k-point) and 64 s (bands at 3 k-points) on 16 vCPUs (AMD EPYC).", "Our DFT code, HSE06 single point (8 atoms, 5×5×5 k-mesh): 38 s on 16 vCPUs (AMD EPYC).", "Our DFT code, r²SCAN single point with band energies (8 atoms, 147 k-points, bands at 4 k-points): 13 s on 4 vCPUs (Intel Xeon).", "Our DFT code, r²SCAN DFPT permittivity and Born charges with their ground state (8 atoms, 75 k-points): 9.5 min on 4 vCPUs (AMD EPYC).", "Our DFT code, r²SCAN DFPT Γ-point phonons with their ground state (8 atoms, 75 k-points): 7.8 min on 16 vCPUs (AMD EPYC).", "pydefect, finite-size charge corrections, 5 runs: 2 to 3 s each on 4 vCPUs (AMD EPYC), summing to 13 s.", "Its runs, timed or not, include those on the perfect crystal, and any on an element, but not those behind its hull of competing phases."]}}